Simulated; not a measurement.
{"formula": "KAcZnS3", "space_group": "P2_1/m", "property": "relaxed structure and formation energy", "method": {"name": "r²SCAN+rVV10", "program": "dft", "known_error": "On compounds with a large volume per atom in our tests, it missed measured formation enthalpies by 0.06 eV per atom and volumes by 1.7% on average."}, "notes": ["A learned potential took the relaxation's first steps, and DFT finished it. No distortion of lower symmetry was looked for, except any that an order of spins or orbitals brings, so the crystal may be unstable against one.", "The values with spin–orbit coupling rest on a further run, with no atom moved. All the others leave it out.", "The hull is built from a list of measured and predicted phases of these elements, in the same method. Most of those were relaxed by a learned potential and then loosely by DFT, which in a few left the potential's cell as it was.", "A label such as S1 counts that element's sites, in the structure's order.", "The formation energy is relative to bcc K, hcp Zn, fcc Ac and orthorhombic S₈.", "Our list of phases has no other structure of this formula, so none was compared.", "Actinium has no stable isotope, so this crystal is radioactive.", "The gap in r²SCAN+rVV10 is typically 20 to 30% too narrow, by our tests."], "structure": {"cell": {"a": 9.03, "b": 4.223, "c": 9.272, "beta": 99.85}, "sites": [["K", "2e", 0.1715, 0.25, 0.2104], ["Zn", "2e", 0.0792, 0.25, 0.6024], ["Ac", "2e", 0.656, 0.25, 0.1663], ["S", "2e", 0.1139, 0.25, 0.8505], ["S", "2e", 0.5723, 0.25, 0.8446], ["S", "2e", 0.8257, 0.25, 0.4872]], "relaxed_in": "r²SCAN+rVV10", "before_relaxation": {"source": "a calculated one from the Alexandria database", "space_group": "P2_1/m", "cell": {"a": 9.137, "b": 4.259, "c": 9.606, "beta": 101.61}, "sites": [["K", "2e", 0.1767, 0.25, 0.2074], ["Zn", "2e", 0.0783, 0.25, 0.6028], ["Ac", "2e", 0.6582, 0.25, 0.1636], ["S", "2e", 0.1142, 0.25, 0.8466], ["S", "2e", 0.568, 0.25, 0.8505], ["S", "2e", 0.8244, 0.25, 0.4806]]}}, "values": {"formation_energy_eV_per_atom": -1.698, "energy_above_hull_meV_per_atom": 88, "cohesive_energy_eV_per_atom": 4.31, "band_gap_eV": 2.95, "gap_is_direct": false, "least_direct_gap_eV": 2.97, "density_g_per_cm3": 4.08, "volume_Å3_per_atom": 29.03, "magnetic_order": "none", "formation_energy_with_spin_orbit_eV_per_atom": -1.697, "band_gap_with_spin_orbit_eV": 2.93, "least_direct_gap_with_spin_orbit_eV": 2.93, "dimensions_of_bonding": 3, "is_polar": false, "nearest_neighbours_Å": {"Zn–S": 2.27, "Ac–S": 2.94, "K–S": 3.24}, "neighbours": {"K": "7 S at 3.24 to 3.51 Å", "Zn": "4 S (1 at 2.27, 1 at 2.35 and 2 at 2.48 Å) [ZnS₄ tetrahedron, angles 102 to 117°]", "Ac": "6 S at 2.94 to 3.11 Å [AcS₆ octahedron, angles 79 to 105°]", "S1": "1 Zn at 2.27 Å, 2 Ac at 2.99 Å and 3 K (1 at 3.29 and 2 at 3.30 Å)", "S2": "3 Ac (2 at 2.94 and 1 at 2.95 Å) and 2 K at 3.24 Å", "S3": "3 Zn (1 at 2.35 and 2 at 2.48 Å), 1 Ac at 3.11 Å and 2 K at 3.51 Å"}, "shortest_distances_of_other_pairs_Å": {"Zn–Zn": 3.03, "Zn–Ac": 3.61, "K–Zn": 3.73}, "lowest_mixture_of_other_formulas": [{"formula": "KAcS2", "space_group": "R-3m", "share_of_atoms": 0.667, "formation_energy_eV_per_atom": -2.193, "structure_is_by_analogy": true}, {"formula": "ZnS", "space_group": "F-43m", "share_of_atoms": 0.333, "formation_energy_eV_per_atom": -0.973, "structure_is_from": "the Materials Project"}], "energy_above_that_mixture_meV_per_atom": 88}, "notes_on_the_results": {"notes": ["Through its 4 S, Zn shares edges with 2 Zn and 2 Ac, and corners with 2 Zn (Zn–S–Zn 117°) and 1 Ac. Through its 6 S, Ac shares edges with 2 Zn and 4 Ac, and a corner with 1 Zn. That count leaves out K.", "No moments survive from a start with parallel spins.", "The band gap is indirect, from the zone-boundary point k = (0, 0, 0.5) to Γ. The least direct gap lies at Γ. Here k is in the reciprocal axes of the conventional cell."]}, "run_times": {"relaxation_and_ground_state": ["The learned potential PET-MAD, first guess at the structure, which DFT may not use (12 atoms): 12 s on 4 vCPUs (Intel Xeon).", "r²SCAN+rVV10 single point, 2 runs (12 atoms, 24 k-points): 40 s and 87 s (spin-polarised) on 4 vCPUs (Intel Xeon).", "r²SCAN+rVV10 single point (12 atoms, 120 k-points): 21 s on 16 vCPUs (Intel Xeon).", "r²SCAN+rVV10 relaxation (12 atoms, 24 k-points, 8 steps): 68 s on 16 vCPUs (Intel Xeon).", "r²SCAN+rVV10 single point with band energies (12 atoms, 24 k-points, bands at 84 k-points): 60 s on 16 vCPUs (Intel Xeon).", "r²SCAN+rVV10 single point with band energies (12 atoms, 24 k-points, bands at 21 k-points): 57 s on 4 vCPUs (Intel Xeon).", "r²SCAN+rVV10+SOC single point with band energies (12 atoms, 24 k-points, bands at 14 k-points): 55 s on 16 vCPUs (Intel Xeon).", "Together these used 67 vCPU-minutes."]}}